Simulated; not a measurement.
{"formula": "In2BP3O12", "space_group": "P6_3/m", "property": "the band gap as a Kohn–Sham gap plus an explicit derivative discontinuity", "method": {"name": "the GLLB-SC potential, starting from the crystal as relaxed in r²SCAN", "program": "GPAW 26.7.0", "run_in": "GLLB-SC", "in_general": "Kuisma and colleagues' potential (2010) models exact exchange, and jumps when an electron is added. It runs self-consistently on the ground state's structure, in any antiferromagnetic order, without spin–orbit coupling. Against measured gaps (Tran and Blaha's list, 2017), at measured cells, ours err by 0.35 eV without bias for 29 common s–p semiconductors. They average 0.8 eV too high for 19 wide-gap insulators, and 0.9 too low for four copper(I) compounds. GPAW gives the levels and the discontinuity, and our own scripts find the band edges. Any check in JDFTx uses pseudopotentials from an atomic solver of our own, since it can't read GPAW's files."}, "structure": {"cell": {"a": 8.205, "c": 7.8}, "sites": [["In", "4f", "1/3", "2/3", 0.0447], ["B", "2a", 0, 0, 0.25], ["P", "6h", 0.3501, 0.0417, 0.25], ["O", "6h", 0.0612, 0.1878, 0.25], ["O", "6h", 0.1244, 0.5131, 0.25], ["O", "12i", 0.1542, 0.735, 0.5866]], "relaxed_in": "r²SCAN", "starting_structure": "a measured one from the Crystallography Open Database"}, "values": {"band_gap_in_GLLB-SC_in_eV": 7.25, "excess_of_the_least_direct_gap_over_the_band_gap_in_GLLB-SC_in_eV": 0}, "notes_on_the_results": {"notes": ["Band gap in GLLB-SC, by GPAW, on the structure that r²SCAN gave: 7.25 eV, direct, at Γ.", "The Kohn–Sham levels lie 5.34 eV apart, and the derivative discontinuity raises the empty ones by 1.91 eV.", "Band gap in r²SCAN itself, by our DFT code in the ground state: 4.86 eV, direct, at Γ."]}, "run_times": {"this_calculation": ["GPAW, GLLB-SC ground state and band-edge search (36 atoms, 3×3×3 k-mesh): 21 min on 16 vCPUs (AMD EPYC)."]}}